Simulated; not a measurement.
{"formula": "K3TlBr6", "space_group": "P2_1/c", "property": "Bader charges", "method": {"name": "r²SCAN+rVV10, with Bader's analysis of the density", "program": "our DFT code", "known_error": "In our tests on over 100 crystals, our DFT code's and VASP's mean charges of an element differed by 0.01 e in the median, and by about 0.3 e at most, in perchlorates, where our DFT code's match a calculation with all the electrons."}, "notes": ["A Bader charge is not an oxidation state: in a salt it's usually smaller, and in an alloy it also counts how the atoms share the space.", "Our own script averages the atoms' charges, and gives any maximum of the density on a bond between two like atoms of a non-metal or metalloid to those atoms.", "The values leave out spin–orbit coupling.", "The remaining notes are on the crystal's structure and ground state.", "The gap of a halide in r²SCAN+rVV10 is typically 25 to 35% too narrow, by our tests."], "caution": "The crystal's structure or ground state is in some doubt; see the notes after the results.", "structure": {"cell": {"a": 7.476, "b": 8.321, "c": 13.072, "beta": 123.1}, "sites": [["K", "2a", 0, 0, 0], ["K", "4e", 0.2073, 0.0967, 0.7488], ["Tl", "2d", 0.5, 0, 0.5], ["Br", "4e", 0.1378, 0.1664, 0.4432], ["Br", "4e", 0.2745, 0.7108, 0.4288], ["Br", "4e", 0.4067, 0.05, 0.2682]], "relaxed_in": "r²SCAN+rVV10", "starting_structure": "a calculated one from the Alexandria database"}, "values": {"mean_charges_e": {"K": 0.85, "Tl": 1.19, "Br": -0.62}, "mean_basin_volumes_Å3": {"K": 22.0, "Tl": 19.4, "Br": 42.4}}, "ground_state": {"method": "r²SCAN+rVV10", "program": "our DFT code", "energy_above_hull_meV_per_atom": 4, "magnetic_order": "none"}, "notes_on_the_results": {"notes": ["The remaining notes are on the crystal's structure and ground state.", "Learned potentials relaxed some other structures of this formula and put them higher, and DFT didn't calculate them, so one may still be lower."]}, "run_times": {"this_property": ["Our DFT code, r²SCAN+rVV10 single point with Bader charges (20 atoms, 60 k-points): 27 s on 16 vCPUs (Intel Xeon)."]}}